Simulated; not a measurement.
{"formula": "Ga3AlP4", "space_group": "I-42m", "property": "point defect", "of": {"defect": "Al vacancy"}, "method": {"name": "r²SCAN supercell at one k-point, searched from several starting structures in PBEsol, corrected for its size, and set against HSE06's band edges", "program": "VASP 6.6.1, with our DFT code for the band edges and the permittivity, and pydefect 0.10.1 for the correction", "known_error": "This sort of defect wasn't checked systematically, but donors' levels deeper than 0.1 eV were 0.4 eV from measured ones on average, and anion vacancies' 0.6 eV; formation energies were 0.5 eV off for Schottky and Frenkel pairs, nearly all in halides, and a like calculation of neutral oxygen vacancies was 0.8 eV off."}, "notes": ["At a charge of −1 or above, the vacancy's holes can bond the anions around it in many ways. So further starting structures brought those anions together, or moved one towards the empty site. The most promising new structures, if any, were also relaxed in r²SCAN, and count where it finds them clearly lower. A still lower one isn't ruled out.", "The remaining notes are on the crystal's structure and ground state.", "The gap in r²SCAN is typically 20 to 30% too narrow, by our tests."], "caution": "Some of these results are doubtful; see the notes after them.", "structure": {"cell": {"a": 5.459, "c": 10.918}, "sites": [["Ga", "2a", 0, 0, 0], ["Ga", "4d", 0, 0.5, 0.25], ["Al", "2b", 0, 0, 0.5], ["P", "8i", 0.2503, 0.2503, 0.375]], "relaxed_in": "r²SCAN", "starting_structure": "a calculated one from the Alexandria database"}, "values": {"host_band_gap_eV": 2.29, "stable_charges": [3, 1, -2, -3], "further_charges_may_be_stable": true, "transition_levels": [{"charges": "+3/+1", "above_valence_band_eV": 0.53, "below_conduction_band_eV": 1.76}, {"charges": "+1/-2", "above_valence_band_eV": 1.05, "below_conduction_band_eV": 1.24}, {"charges": "-2/-3", "above_valence_band_eV": 1.54, "below_conduction_band_eV": 0.74}], "formation_energy_with_fermi_level_at_valence_band_top_eV": {"+3": 1.26, "+2": 1.86, "+1": 2.32, "-1": 4.66, "-2": 5.47, "-3": 7.02}, "formation_energy_with_fermi_level_in_mid_gap_eV": 3.19, "growth_for_these_energies": {"favours_the_defect": "most", "chemical_potentials_from_elements_at_0_K_eV": {"Al": -1.49}, "in_equilibrium_with": ["elemental P", "solid AlP from the Materials Project"]}, "opposite_growth": {"chemical_potentials_from_elements_at_0_K_eV": {"Al": -0.44}, "in_equilibrium_with": ["elemental Ga", "solid AlP from the Materials Project", "solid GaP from the Materials Project"], "adds_to_formation_energy_eV": 1.05}, "unpaired_electrons": {"+3": 0, "+1": 0, "-2": 1, "-3": 0}, "capture_of_a_carrier": {"charge_before": -1, "captures": "electron", "zero_phonon_line_eV": 1.47, "relaxation_energy_eV": 0.16, "mean_phonon_energy_meV": 26, "huang_rhys_factor": 6.2, "classical_barrier_to_nonradiative_capture_eV": 2.71, "emission_peak_if_radiative_eV": 1.31, "emission_width_at_300_K_eV": 0.22}}, "ground_state": {"method": "r²SCAN", "program": "our DFT code", "energy_above_hull_meV_per_atom": 3, "magnetic_order": "none"}, "notes_on_the_results": {"notes": ["Charges from +3 to −3 were calculated, in a supercell of 48 atoms whose images lie 10.2 Å apart. There, at one mean-value k-point, away from Γ, VASP relaxed 32 defect structures with PBEsol, and then, with r²SCAN, the best at each charge that the defect held. A relaxation stops, often at its first step in the second functional, once it is predicted to gain under 4 meV more in the first or 8 meV in the second, and that gain is counted. One that runs out of steps may have up to 50 meV left. The size correction (after Kumagai and Oba) uses a static permittivity of 10.9.", "Aligned by the mean electrostatic potential, HSE06's valence-band top lies 0.27 eV below r²SCAN's, and its conduction-band bottom 0.12 eV above r²SCAN's, whose gap is 1.89 eV with the supercell's settings. Unless it is said below, a deep level stays put while those edges move, so its depth changes by that edge's shift.", "The level (+3/+1) takes more than one electron at once, but there the charge +2 lies 0.08 eV higher, so near that a negative U isn't shown. The level (+1/−2) takes more than one electron at once (negative U), and there the charge 0 lies 0.30 eV higher and −1 lies 0.24 eV higher.", "At a charge of −3, its 4 nearest P (at first 2.37 Å away) move about 0.15 Å inwards. At a charge of −2, with one unpaired electron and 58% of the atoms' spin on two P, its 4 nearest P (at first 2.37 Å away) move about 0.15 Å inwards. At a charge of +1, one P atom nearby moves 2.4 Å, into the empty site, and then has 3 P at 2.26 Å. At a charge of +3, one P atom nearby moves 2.3 Å, into the empty site, and then has 3 P at 2.26 Å.", "These energies put the crystal 3 meV per atom above its competing phases of other formulas, which is within the functional's error, so it is taken as level with them, which narrows the chemical potentials' range or fixes them.", "At a charge of −1 the defect can capture an electron from the conduction-band bottom, which frees 1.47 eV. The atoms then move, by 1.8 amu^½ Å in mass-weighted distance, and give 0.16 eV to phonons, so the emission peaks at 1.31 eV. Of that relaxation, 0.05 eV is the correction for the cell's size, mostly for the ions' polarisation beyond it. The motion and its forces are only those within the cell. By the forces that set off that motion, the phonons' mean energy is 26 meV, and so the Huang–Rhys factor is 6.2. That makes the band 0.15 eV wide at half its height in the cold, and 0.22 eV at 300 K. The two states' parabolas cross 2.7 eV up, which is the classical barrier to capture without light. Any error in HSE06's gap passes into these energies. This capture is at the level (−1/−2), 0.82 eV above the valence-band top and 1.47 eV below the conduction-band bottom. That isn't among the levels above, since the state at a charge of −1 misses being stable by 0.24 eV where it comes nearest. In that state, with two unpaired electrons and 61% of the atoms' spin on three P, its 4 nearest P (at first 2.37 Å away) move about 0.1 Å inwards. Stiff modes rule the phonons' mean energy, so the Huang–Rhys factor is a lower bound. In our tests in GaN, this method's emission peaks were 0.15 to 0.9 eV too low.", "These numbers aren't settled, and are only for information. With the Fermi level at the valence-band top, the formation energy came out at 3.67 eV at a charge of 0.", "The size correction reaches 2.2 eV, so the energy at a charge of −3 is less sure. Each charge's spin was chosen at a k-point that splits degenerate levels, and in PBEsol unless another came close there, so a higher one may be the true one. At a charge of +1 and +3 it has in effect become P on Al's site beside a vacancy of P. No barrier to that change was calculated, so a plain vacancy may persist, with other levels. Only the nearest neighbours are listed, so longer bonds may be left out."]}, "run_times": {"this_property": ["Our DFT code, r²SCAN single point (8 atoms, 75 k-points): 3 s on 4 vCPUs (AMD EPYC 9R45).", "Our DFT code, HSE06 single point with band energies (8 atoms, 75 k-points, bands at 3 k-points): 34 s on 16 vCPUs (AMD EPYC).", "Our DFT code, r²SCAN single point with band energies (8 atoms, 147 k-points, bands at 4 k-points): 13 s on 4 vCPUs (Intel Xeon Platinum 8259CL).", "Our DFT code, r²SCAN DFPT Γ-point phonons, permittivity and Born charges with their ground state (8 atoms, 5×5×5 k-mesh, further k-points of its own for the field's response): 97 s on 4 vCPUs (Intel Xeon Platinum 8259CL).", "pydefect, finite-size charge corrections, 40 runs: 2 to 3 s each on 4 vCPUs (AMD EPYC), summing to 83 s.", "Its runs, timed or not, include those on the perfect crystal, and any on an element, but not those behind its hull of competing phases."]}}